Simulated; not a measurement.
{"formula": "Fe2Ge", "space_group": "P-3m1", "property": "optical response and colour of a metal", "method": {"name": "r²SCAN", "program": "dft", "known_error": "In our tests on 21 metals, its reflectance near 633 nm missed the measured one by 4 percentage points in the median, but by 19 to 28 in copper, TiN and AuAl₂, and in an earlier test by 38 in VN."}, "notes": ["The spectrum is that of independent particles, without local fields or spin–orbit coupling. The free electrons' damping isn't calculated, but taken as 0.1 eV. The transitions between bands are smeared by 0.1 eV, and their lifetimes, which would smooth peaks and dips, are left out.", "A reflectance is a flat surface's at normal incidence, and the colour is that of its mirror reflection in daylight. They and ε are means over polarisations. The film is free-standing and has that mean ε, and the sunlight is AM1.5G. The sphere is far smaller than the wavelength, and a value for a range is a mean over photon energy.", "These are the figures of the magnetic order that is given, and can change much with that order. The plasma energy and colour can be far off if the moments are false.", "The lowest plasmon is taken as the first energy at which ε₁ rises through zero with an ε₂ under 2, or under 5 if that zero is sharp. The strongest peak of energy loss can lie far higher. Over 8 eV ε₁ often grazes zero, so the plasmon can be many eV wide, and another zero could have counted. Its energy hasn't been tested against measurement.", "The remaining notes are on the crystal's structure and ground state.", "r²SCAN puts the magnetic metals Cr, Fe and Co too low in energy beside many of their compounds, so one that has been made can seem unstable, most of all where that element is among its competing phases.", "r²SCAN can give a metal moments that are too large, or that the real one lacks, and can choose the wrong order."], "caution": "The crystal's structure or ground state is in some doubt; see the notes after the results.", "values": {"unscreened_plasma_energy_of_free_electrons_eV": 5.27, "least_unscreened_plasma_energy_over_polarisations_eV": 4.58, "polarisation_of_plasmon_and_onset": "across c", "lowest_plasmon_eV": 20.22, "interband_onset_eV": null, "reflectance_percent": {"450 nm": 49, "550 nm": 59, "633 nm": 56, "650 nm": 56}, "permittivity_at_633_nm": {"ε1": -1.1, "ε2": 21}, "interband_ε2": {"0.5 eV": 53, "0.75 eV": 43, "1 eV": 28, "1.25 eV": 19, "1.5 eV": 21, "2 eV": 21, "3 eV": 10, "5 eV": 8.4}, "plasmonic_quality_−ε1/ε2_at_633_nm": 0.05, "colour_CIELAB": {"L*": 81, "a*": -5, "b*": 8, "C*": 9}, "sunlight_absorbed_by_an_opaque_piece_percent": 39, "daylight_through_a_10_nm_film_percent": 23, "width_of_hyperbolic_range_eV": 0.0, "absorption_of_a_small_sphere_in_water_um2_per_um3": {"400 to 700 nm": 19, "700 to 1350 nm": 5.9}, "mean_interband_ε2_from_800_to_2500_nm": 31}, "structure": {"cell": {"a": 4.109, "c": 5.051}, "sites": [["Fe", "1a", 0, 0, 0], ["Fe", "1b", 0, 0, 0.5], ["Fe", "2d", "1/3", "2/3", 0.2033], ["Ge", "2d", "1/3", "2/3", 0.7131]], "relaxed_in": "r²SCAN", "starting_structure": "a calculated one from the Alexandria database"}, "ground_state": {"method": "r²SCAN", "program": "dft", "energy_above_hull_meV_per_atom": 107, "magnetic_order": "ferromagnetic"}, "notes_on_the_results": {"notes": ["The free electrons' plasma energy is 5.27 eV (5.6 across c and 4.6 along c). The plasmon is given for light polarised across c, where the crystal conducts best. That polarisation's ε₁ first rises through zero at 3.34 eV, but with an ε₂ of 8.1 that is too damped to count as a plasmon. The lowest zero that is sharp, or has little loss, is the plasmon at 20.22 eV.", "Up to 8 eV, the mean ε₂ of the transitions between bands has a local peak of 11 at 5.9 eV. For light polarised across c, the ε₂ of the transitions between bands is already over 1 at 0.3 eV, the lowest energy that is looked at, so no onset is given. A clear window, in which it stays under 1 just above the plasmon, is looked for only where the plasmon lies under 5 eV.", "The absorption of a small sphere of it in water has no strong, clear peak between 0.5 and 5 eV, but rises to 43 μm² per μm³ by 5 eV. The sphere's plasmon needs ε₁ near −3.5 and a small ε₂.", "From 5.93 eV to 6.44 eV, ε₁ is negative for one polarisation and positive for another, and that is the widest of several such stretches. But to count as hyperbolic it has to be larger in size than ε₂ in both, and no such range is 0.05 eV wide. Within that stretch it comes nearest at 6.05 eV, where ε is −1.0 + 10i across c and 1.1 + 10i along c.", "The remaining notes are on the crystal's structure and ground state.", "Another structure of this formula, one built by analogy with a form of Ni₂Ge, in space group Pnma, lies 25 meV per atom below the crystal."]}, "run_times": {"this_property": ["r²SCAN single point with independent-particle optics (6 atoms, 1,152 k-points, 97 bands, k·p interpolation between the k-points, spin-polarised): 2.3 min on 4 vCPUs (AMD EPYC)."]}}